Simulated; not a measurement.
{"formula": "VWMn4", "space_group": "F-43m", "property": "magnetic ordering temperature, exchange couplings and magnons", "method": {"name": "r²SCAN linear response, with a classical Monte Carlo", "program": "The DFT code and UppASD 6.0.2"}, "notes": ["The spins are turned slightly, with all the electrons free to relax, and the energy is mapped on E = −Σ J e·e over pairs of unit vectors, so a positive J favours parallel spins.", "The model leaves out anisotropy, which can hold a collinear order against a small gain.", "The Curie–Weiss temperature is much rougher than an ordering temperature, and can have the wrong sign where couplings compete.", "A coupling's neighbours are the number of such pairs that an atom of its first site has, on average.", "The values leave out spin–orbit coupling.", "The remaining notes are on the crystal's structure and ground state.", "r²SCAN can give a metal moments that are too large, or that the real one lacks, and can choose the wrong order."], "caution": "Some of these results are doubtful; see the notes after them.", "structure": {"cell": {"a": 6.73}, "sites": [["V", "4a", 0, 0, 0], ["W", "4c", 0.25, 0.25, 0.25], ["Mn", "16e", 0.6255, 0.6255, 0.6255]], "relaxed_in": "r²SCAN", "starting_structure": "a calculated one from the Alexandria database"}, "values": {"curie_temperature_K": null, "mean_field_temperature_K": null, "curie_weiss_temperature_K": -885, "model_keeps_the_order": false, "magnon_bandwidth_meV": null, "mean_spins_with_what_they_induce_μB": {"V": 0.96, "Mn": 2.05}, "chief_couplings": [{"pair": "Mn–Mn", "distance_Å": 2.37, "neighbours": 0.5, "spins": "parallel", "J_meV": -54.5}, {"pair": "Mn–Mn", "distance_Å": 2.37, "neighbours": 2.5, "spins": "80% opposed", "J_meV": -22.1}, {"pair": "Mn–Mn", "distance_Å": 2.39, "neighbours": 0.5, "spins": "parallel", "J_meV": -52.5}, {"pair": "Mn–Mn", "distance_Å": 2.39, "neighbours": 0.5, "spins": "parallel", "J_meV": -23.9}, {"pair": "Mn–Mn", "distance_Å": 2.39, "neighbours": 2, "spins": "opposed", "J_meV": 3.3}, {"pair": "Mn–Mn", "distance_Å": 4.12, "neighbours": 12, "spins": "67% opposed", "J_meV": {"from": -14.3, "to": 1.7}}, {"pair": "Mn–Mn", "distance_Å": 4.76, "neighbours": 2, "spins": "parallel", "J_meV": 25.0}, {"pair": "Mn–Mn", "distance_Å": 4.76, "neighbours": 5, "spins": "parallel", "J_meV": -13.1}, {"pair": "Mn–Mn", "distance_Å": 4.76, "neighbours": 5, "spins": "parallel", "J_meV": -0.3}, {"pair": "V–Mn", "distance_Å": 2.79, "neighbours": 12, "spins": "half opposed", "J_meV": {"from": -12.7, "to": 10.4}}, {"pair": "V–Mn", "distance_Å": 4.37, "neighbours": 16, "spins": "half opposed", "J_meV": {"from": -11.0, "to": -4.4}}]}, "ground_state": {"method": "r²SCAN", "program": "dft", "energy_above_hull_meV_per_atom": 222, "magnetic_order": "ferrimagnetic", "kind_of_order_is_decided_in_this_method": false}, "notes_on_the_results": {"notes": ["In this calculation it is a metal.", "All of one atom's couplings add up to: V +33.7, Mn +20.6 meV. In such a sum each counts as positive where it favours this order. The model fades them out between 12 and 24 Å, and each sum is of the faded ones, though the chief couplings are given whole. Couplings that aren't listed change these sums markedly. Pairs that the crystal's symmetry relates have different couplings in this order, which no Heisenberg model on a rigid lattice would give. One cause may be that the order strains the cell, so that the pairs' lengths differ from those listed by up to 0.09 Å. The couplings are therefore averaged, and then add up to: V −21.7, Mn +69.4 meV. In the model, parallel spins lie 124 meV per spin above this order, with the structure held.", "Cooled in UppASD, the model ends in a spiral or canted state, 11 meV per spin below this order. That gain is 29.7% of the cooled state's energy. In that state the Mn–Mn pairs at 4.12 Å that are opposed in this order have a mean cosine of 0.00, and the Mn–Mn pairs at 4.76 Å that are parallel in this order have a mean cosine of −0.01. That is for the averaged couplings. With those that were calculated, a small turn lowers this order's energy markedly, so a canted state or another order may lie lower.", "In a classical Monte Carlo (UppASD) the cooled state orders at 130 K, against 317 K in mean field. Since that state isn't the collinear order that was calculated, neither of its temperatures is given as a value. Couplings from small turns may not hold so far from the calculated order, so they suggest only that turning some spins would lower it. In a ferrimagnet the Curie–Weiss temperature describes only the susceptibility far above the transition, and says little about the transition itself.", "The response is on a k-mesh of 1,331 points, with a smearing of 0.1 eV.", "A metal's distant couplings converge slowly. In our test on 142 metals of up to 16 atoms, by the force theorem, a k-mesh 1.5 times as fine, with the couplings faded out by 36 Å, changed the mean-field temperature by a median 1%. It changed those stiffnesses and magnon speeds that we would give as values by a median 3%, and one in ten by over 14%, and it reversed the order's stability against small turns in 9 of the metals.", "The remaining notes are on the crystal's structure and ground state.", "The magnetic order is undecided, since the lowest states are too close to rank with confidence.", "In its magnetic order, a distortion strains the crystal by up to 2.0% and shifts atoms by up to 0.04 Å, which is averaged out in the structure that is given."]}, "run_times": {"this_property": ["r²SCAN single point (6 atoms, 192 k-points, spin-polarised, light settings): 19 s on 4 vCPUs (Intel Xeon).", "r²SCAN single point with exchange couplings (6 atoms, 11×11×11 k-mesh, spin-polarised): 60 min on 16 vCPUs (Intel Xeon).", "UppASD, classical Heisenberg Monte Carlo temperature scan with the model's ground state (5 spins and 9,498 couplings per cell, supercells of some thousands of spins): 19 min on 4 vCPUs (AMD EPYC).", "Together these used 17 vCPU-hours."]}}